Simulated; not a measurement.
{"formula": "Li6CrI8", "space_group": "I4/mmm", "property": "magnetocrystalline anisotropy and orbital moments", "method": {"name": "r²SCAN with spin–orbit coupling, in the projected form, by second variation", "program": "dft", "known_error": "Our tests hardly cover such a crystal, and so don't give its error. r²SCAN has no unique form for spins that can tilt. On 60 random magnets with small cells, in the DFT code but with older PAW data and coarser k-meshes, the spin–orbit part in its multicollinear form, which we trust less, differed from the projected form's by a median of 21%, and had the other sign for 6. In the projected form, second variation came within 10% of self-consistent runs for 56 of the 58 of those that had both."}, "notes": ["An element's sites are numbered as they come in the structure.", "The remaining notes are on the crystal's structure and ground state.", "In our tests on five chlorides and bromides, the gap in r²SCAN with a U was up to 1.5 eV too narrow.", "r²SCAN+U+rVV10 can choose the wrong magnetic order, or give one to a crystal that really has none.", "With a U, an order of the d orbitals can distort a crystal far more than it really does."], "caution": "Some of these results are doubtful; see the notes after them.", "values": {"anisotropy_constant_MJ_per_m3": 0.037, "anisotropy_energy_meV_per_magnetic_atom": 0.096, "easy_axis": "c", "direction_is_clear_of_the_known_error": null, "spin_magnetisation_T": 0.11, "orbital_moments_μB": {"spins along c": {"Cr": 0.029, "I3": 0.008}, "spins along a": {"Cr": 0.021, "I3": 0.006}}}, "structure": {"cell": {"a": 8.337, "c": 12.077}, "sites": [["Li", "4c", 0, 0.5, 0], ["Li", "8f", 0.25, 0.25, 0.25], ["Cr", "2a", 0, 0, 0], ["I", "4d", 0, 0.5, 0.25], ["I", "4e", 0, 0, 0.2593], ["I", "8h", 0.2377, 0.2377, 0]], "relaxed_in": "r²SCAN+U+rVV10 (U = 1 eV on Cr)", "starting_structure": "a calculated one from the Open Quantum Materials Database"}, "ground_state": {"method": "r²SCAN+U+rVV10", "program": "dft", "energy_above_hull_meV_per_atom": 7, "magnetic_order": "ferromagnetic"}, "notes_on_the_results": {"notes": ["These values may be far off, even in sign, since it is an insulator whose Cr has 4 of one spin's d orbitals, and none of the other's, over 80% full.", "Spin–orbit coupling is added to the collinear state by second variation. In r²SCAN the spin moments within atomic spheres are Cr 3.73 μB. This calculation leaves out the U, so its moments and gap differ from the ground state's. Without spin–orbit coupling, and on a rough k-mesh, the gap is about 0.5 eV.", "The easy axis comes out as c. Spins at right angles to it, along a, cost 0.096 meV per magnetic atom more, so K = 0.0365 MJ/m³, to within about 0.0002 from the k-points and their smearing. In our tests on insulators semilocal functionals have missed by as much as this K, so which direction is easiest is in some doubt.", "In meV per magnetic atom, the energy along a less that along c is made of +0.093 from spin–orbit coupling in second variation and +0.002 from the dipolar fields between the atoms (without a sample's shape). Half the change in each element's spin–orbit energy is Li +0.000, Cr −0.036, I +0.120. That splits what two elements cause together equally between them, and would add up to the first part if second order were exact.", "Orbital moments are means over a site's atoms, projected on orthogonalised (Löwdin) atomic orbitals, in second variation, and positive where parallel to the atom's spin.", "The anisotropy field 2|K|/M would be 0.83 T and the hardness 1.93, but no field, magnetic hardness or energy product is given as a value where μ₀M is under 0.2 T.", "The dipolar part is summed over the spin density of the run without spin–orbit coupling. It leaves out each atom's field on itself, taking an atom to be all the points that lie nearest to it. With touching spheres as the atoms, it would be +0.005 meV per magnetic atom, in place of +0.002.", "In its projected form, r²SCAN sees the spin density only along the direction that is being tested, so a tilt of the spins away from that direction has no exchange field.", "The finest k-mesh has 600 points, with a smearing of 0.05 eV. The directions are compared by their free energies at that smearing. The PAW data and the cutoff, of 528 eV, are the defaults of the DFT code.", "The anisotropy is for 0 K, and includes the dipolar energy. We haven't tested the orbital moments against measurements. The anisotropy belongs to the distorted crystal, and can be quite different in space group Fm-3m, with which the relaxation began.", "The remaining notes are on the crystal's structure and ground state.", "The crystal's relaxation began in space group Fm-3m with 15 atoms in the primitive cell, and didn't keep that symmetry.", "The gap depends on the magnetic order: on the k-points of the final runs in r²SCAN+U+rVV10, an order with opposed spins at +2.9 meV per Cr has a gap about 0.3 eV wider than the given order's."]}, "run_times": {"this_property": ["r²SCAN single point (15 atoms, 75 k-points, spin-polarised): 35 s on 4 vCPUs (Intel Xeon).", "NumPy and SciPy, dipolar sum over the spin density: 22 s on 4 vCPUs (Intel Xeon).", "r²SCAN single point with force-theorem magnetic anisotropy, continued from the converged state (15 atoms, 75 k-points, 600-point k-mesh for the non-self-consistent bands, spin-polarised): 5.0 min on 4 vCPUs (Intel Xeon).", "Together these used 24 vCPU-minutes."]}}